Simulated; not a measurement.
{"formula": "FrNaPbF6", "space_group": "P312", "property": "band gap", "method": {"name": "HSE06, without phonons or spin–orbit coupling, but for the values that name the coupling", "program": "dft", "known_error": "In our tests on ten halides of Tl or Pb, HSE06 without spin–orbit coupling missed the measured gap by 0.3 eV on average, either way."}, "notes": ["HSE06's band edges were sought on its k-mesh, at points where the ground state's bands lie at or near their edges, and where its own levels pointed to a narrower gap. So a place that symmetry doesn't fix is usually taken from those bands, and is only rough.", "The change that spin–orbit coupling makes to the gap is from HSE06 made self-consistent with it.", "Coordinates of k are in the reciprocal axes of the conventional cell.", "The remaining notes are on the crystal's structure and ground state.", "Nearly all the compounds of Fr from which the hull is built are copies of like elements' compounds, so a missing competing phase is likelier than usual."], "values": {"band_gap_eV": 5.55, "gap_type": "indirect", "valence_top_at": "near k = (0.32, 0.32, 0.32)", "conduction_bottom_at": "Γ", "least_direct_gap_eV": 5.66, "least_direct_gap_at": "Γ", "band_gap_with_spin_orbit_eV": 5.17, "least_direct_gap_with_spin_orbit_eV": 5.27}, "structure": {"cell": {"a": 5.938, "c": 6.505}, "sites": [["Fr", "1a", 0, 0, 0], ["Na", "1d", "1/3", "2/3", 0.5], ["Pb", "1f", "2/3", "1/3", 0.5], ["F", "6l", 0.3981, 0.0285, 0.6815]], "relaxed_in": "r²SCAN", "starting_structure": "a guess, made by putting other elements into another crystal's structure, with its cell estimated from like compounds, by learned potentials and a fit to DFT's volumes"}, "ground_state": {"method": "r²SCAN", "program": "dft", "energy_above_hull_meV_per_atom": 23, "band_gap_eV": 4.35, "band_gap_with_spin_orbit_eV": 4.09, "magnetic_order": "none"}, "run_times": {"this_property": ["HSE06 single point with band energies, 2 runs (9 atoms): 15 s (3×3×3 k-mesh, bands at 1 k-point) and 61 s (48 k-points, bands at 4 k-points) on 16 vCPUs (Intel Xeon).", "HSE06+SOC single point with band energies (9 atoms, 3×3×3 k-mesh, bands at 1 k-point): 2.9 min on 32 vCPUs (Intel Xeon).", "Together these used 1.9 vCPU-hours."]}}